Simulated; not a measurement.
{"formula": "BaSr2F8", "space_group": "Immm", "property": "band gap", "method": {"name": "HSE06, without phonons or spin–orbit coupling", "program": "dft", "known_error": "In our tests HSE06 and r²SCAN disagreed on which magnets are half-metals, as on Co₂MnSi and Co₂FeSi, and we have no test of one spin's gap against measurement."}, "notes": ["HSE06 exaggerates a metal's splitting of the spins, and can make a half-metal of one that really has no such gap, or no moments.", "The calculation keeps the crystal's symmetry, so it could miss a gap that needs orbitals or charges to order, or atoms to pair.", "The remaining notes are on the crystal's structure and ground state.", "r²SCAN can give a metal moments that are too large, or that the real one lacks, and can choose the wrong order."], "caution": "The crystal's structure or ground state is in some doubt; see the notes after the results.", "values": {"band_gap_eV": 0.0, "gap_of_one_spin_eV": 10.01, "sizes_of_the_largest_moments_within_atomic_spheres_μB": {"F": 0.48}}, "structure": {"cell": {"a": 4.137, "b": 6.097, "c": 12.874}, "sites": [["Ba", "2a", 0, 0, 0], ["Sr", "4i", 0, 0, 0.3098], ["F", "4h", 0, 0.1608, 0.5], ["F", "4j", 0.5, 0, 0.141], ["F", "8l", 0, 0.271, 0.165]], "relaxed_in": "r²SCAN", "starting_structure": "a calculated one from the Alexandria database"}, "ground_state": {"method": "r²SCAN", "program": "dft", "energy_above_hull_meV_per_atom": 65, "band_gap_eV": 0.0, "magnetic_order": "ferromagnetic"}, "notes_on_the_results": {"notes": ["It is a half-metal in HSE06: the majority spin has a gap of 10.01 eV, with the Fermi level about 1.5 eV above the gap's lower edge.", "In r²SCAN it is a half-metal too.", "The remaining notes are on the crystal's structure and ground state.", "A distortion to a lower symmetry strains the crystal by up to 2.2% and shifts atoms by up to 0.06 Å, which is averaged out in the structure that is given.", "The ground state's Fermi level lies about 0.1 eV below a gap of about 0.8 eV, with 1 hole between them for every 11 atoms. The crystal's carriers and moments are those of holes in its anions' p bands. A functional without exact exchange spreads such holes too far, and so can a hybrid on the same symmetric structure. A real crystal would probably trap them, on single anions or in bonds between two, and not be a magnetic metal."]}, "run_times": {"this_property": ["HSE06 single point with band energies (11 atoms, 112 k-points, bands at 12 k-points, spin-polarised): 54 s on 16 vCPUs (AMD EPYC)."]}}